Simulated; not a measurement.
{"title": "Selective deposition: binding and first reactions of SiH₃(NSi₂H₆) [trisilylamine] on amorphous Si₃N₄ with 4.3 NH₂ and 4.3 NH per nm²", "notation": "A star marks what is bound to the surface. NSi₂H₆ is disilylamido.", "series": [{"series": "Selective deposition: SiH₃(NSi₂H₆) [trisilylamine] on each surface", "what_changes": "the surface"}, {"series": "Selective deposition: each precursor on amorphous Si₃N₄ with 4.3 NH₂ and 4.3 NH per nm²", "what_changes": "the precursor"}], "method": {"slab": "The slab was cut from a glass that learned NEP potentials quenched from the melt, and that r²SCAN+rVV10 relaxed to zero stress. Its lower part is held, and the cut bonds there are capped with H. The learned PET-MAD-S 1.6 annealed both the glass and the slab's top, and r²SCAN+rVV10 then chose among several forms. For this record DFT relaxed all but the 39 held atoms of the slab's 105 (Si₃₁N₄₆H₂₈), in a periodic cell of 10.73 by 10.87 Å at 87° (1.16 nm²) that is 30 Å high.", "dft": "Plane-wave PAW DFT, with a cutoff of 510 eV (around which the plane waves fade out), the Γ point alone, Gaussian smearing of 0.01 eV and a dipole correction. Each gas is one molecule in a box, at the same cutoff. Structures were converged on r²SCAN+rVV10's own forces, to 0.03 eV/Å unless a doubt says otherwise, by our optimiser, in which a learned potential only chooses the next point. Each energy is then a single point with a search for lower electronic states, magnetic ones included. The values in HSE06-D3(BJ), optB88-vdW, rev-vdW-DF2 and ωB97M-V are such single points on r²SCAN+rVV10's structures, and not those methods' own minima or saddles.", "search_for_poses": "Poses of the whole molecule were proposed by the learned potential PET-MAD-S 1.6.0 and another learned potential, from 240 starts and by brief heating. DFT relaxed 6 of the lowest. The bound state is the lowest that stayed whole, of those and of the reactions' own starts, and a lower one may exist.", "search_for_reactions": "The sorts of reaction were chosen by rule, from the molecule's groups and the face's sites. Each was searched with the potential PET-MAD (PET-MAD-S 1.6, learned from r²SCAN without spin), with D3(BJ) added, from many docked starts at a few sites of each kind and from the lowest poses, by climbing from half-made bonds and by driving them. A second search with a learned potential proposed further paths. DFT followed the likeliest paths of the likeliest sorts, going by their tops and by how firmly their products are held. A product is its own path's, and a lower one may lie at another site. A saddle has a negative curvature in DFT, and was followed down on both sides. No barrier was searched for between the gas, the bound state and a path's own start. A lower path, or another reaction altogether, may exist.", "warnings": "The optimiser's points go through the program's interface for dynamics, which can warn of a trajectory's energy whenever the search jumps to an unrelated structure. A real change of electronic state at a given structure shows against its single point, and is then listed as a doubt.", "states": "All of these are r²SCAN+rVV10's, unless a key names another method. An atom's number is its place in the cell, and a bonded neighbour is any atom within about 1.3 times the sum of the covalent radii, which at a saddle can be a mere contact. Energies count from the surface before the step, with any arriving gas far away. An imaginary wavenumber is from DFT's curvature along a direction that the optimiser's model gave, so its size is a lower limit. A slab's gap and edges are those of the whole thin slab at its k-points, surface states and underside included, so they aren't the material's own. Where a molecule has no bound empty level, its LUMO is a state of its box. The dipole is the whole cell's, and is positive where its positive end is on top. Positions are those of the molecule and the atoms that hold it, with the vacuum along +z."}, "known_errors": ["This method's transition states missed our check against measurements: r²SCAN+rVV10 put 18 of 19, mostly of small molecules on silicon and metals, lower against the gas than experiments do, and was off by 0.38 eV on average (76% of their mean size, or 3.7 decades in a rate at 250 °C), and rev-vdW-DF2 by 0.30 eV (59%). A second check judged r²SCAN+rVV10's mean errors by pass marks that we fixed beforehand. Its measurements are mostly of small molecules, and its desorptions mostly of weakly bound ones, near 200 K. The 55 free-energy barriers to desorption from metals were 22% off, mostly too high, which passes, but is no better than guessing one value for all (rev-vdW-DF2 was 30% off, mostly too low, and misses). Without Au and Ag r²SCAN+rVV10's error is 32%, which would miss. The 31 on bare oxides and graphite were 18% off, which passes (rev-vdW-DF2 was 29% off, and misses). The 20 prefactors of desorption were 1.5 decades off, mostly too high, which only just passes, but is no better than guessing one value for all. The 16 free-energy barriers to a first reaction on metals were 26% off, mostly too low, which misses (rev-vdW-DF2 was 26% off, mostly too low, and misses). The 14 free-energy barriers to a layer's decomposition on metals were 51% off, mostly too high, which misses, and is no better than guessing one value for all (rev-vdW-DF2 was 50% off, and misses). The worst was four times too high, in a perfect layer that left its fragments no free site, and 3 more layers gave no value. The 10 chances that a precursor reacts at a collision were 4.2 decades off, too high in 8, which misses, and is no better than guessing one value for all (rev-vdW-DF2 was 4.0 decades off, too high in 8, and misses). About half of those references are our estimates from the dose that saturates a face, whereas the calculation is for its best site. The 12 chances that H₂ or CH₄ reacts at a collision with a metal were 1.6 decades off, too high in 12, which passes (rev-vdW-DF2 was 1.0 decades off, too high in 10, and passes). The 43 full layers' densities were 27% off, which misses. On metals the outcome was right for 42 of 43 molecules that react on heating, and 18 of 27 that leave whole, which misses. Another 5 of its slowest cases hadn't ended. No rate was checked for a precursor of Mo, Ru or Hf, on a native oxide, or for any precursor on a layer.", "In r²SCAN+rVV10, 39 bound states moved by 0.02 eV on average (1% of the binding), and by 0.2 eV at most. The tops of 34 fastest reactions moved by 0.11 eV (11% of the barrier): four were lower by 0.1 to 0.5 eV, and three were higher, the worst by 0.8 and 1.2 eV. Once a slower reaction's top fell by 0.5 eV, which made it the fastest. Both searches share their potentials and their rules for sites, so they can miss the same path.", "Outside the rates, energies are electronic ones, extrapolated to no smearing, with no zero-point, thermal or entropy terms and no spin–orbit coupling. They hold for this slab and coverage, and the slab's size wasn't varied for this case.", "The face is one ideal slab, without steps, defects or impurities other than any that its description names, and it carries one such molecule in each cell.", "These are calculated steps on ideal slabs, and no forecast of whether or where a film grows, even where the methods agree. A rule that we built on such steps called 22 of 50 published cases of selective deposition rightly (44%), where always saying “no selectivity” gets 25.", "The Si₃N₄ slab isn't in its lowest form. The values here count from the slab as it was prepared, unless they say otherwise."], "doubts": ["This is one patch of 1.2 nm² of one glass, whose sites differ from each other and from other patches'. Its top has tetrahedra that share an edge, which may be unusually reactive."], "binding": {"value": {"quantity": "adsorption energy, which is negative where it binds. With its sign turned it's the barrier to desorption, if none lies in the way of adsorption", "eV": {"r²SCAN+rVV10": -0.69, "HSE06-D3(BJ)": -0.91, "optB88-vdW": -0.81, "rev-vdW-DF2": -0.64, "ωB97M-V": -0.79}, "agreement": "The slab's 5 methods with dispersion agree on the sign, and span 0.27 eV, or 39% of r²SCAN+rVV10's value."}, "relaxed_poses_above_the_lowest_in_r²SCAN+rVV10_eV": "0.00, 0.00, 0.00, 0.03, 0.21, 0.24. These are the relaxations' own energies, before any search for a lower magnetic state.", "held_by": "no bond or hydrogen bond, going by distances", "shortest_distances_Å": {"its Si to the face's N": 2.56}, "its_most_stretched_bond": "Si–N, by 3%", "states": {"the surface alone": {"bonded_neighbours_Å": {"N97": "H98 1.01, H99 1.01, Si63 1.72", "H99": "N97 1.01"}, "bader_charges_e": {"N97": -1.57, "H99": 0.38}, "gap_eV": {"r²SCAN+rVV10": 3.77, "HSE06-D3(BJ)": 4.4}, "band_edges_from_the_vacuum_eV": {"r²SCAN+rVV10": {"highest_filled": -4.53, "lowest_empty": -0.76}, "HSE06-D3(BJ)": {"highest_filled": -5.15, "lowest_empty": -0.75}}, "dipole_e_Å": 0.48}, "the free molecule": {"bonded_neighbours_Å": {"Si106": "H109 1.48, H108 1.48, H107 1.48, N111 1.73"}, "bader_charges_e": {"Si106": 2.91}, "homo_lumo_gap_eV": {"r²SCAN+rVV10": 5.72, "HSE06-D3(BJ)": 6.39}}, "the bound molecule": {"bonded_neighbours_Å": {"N97": "H98 1.01, H99 1.02, Si63 1.76", "H99": "N97 1.02", "Si106": "H109 1.48, H108 1.48, H107 1.48, N111 1.79"}, "bader_charges_e": {"N97": -1.53, "H99": 0.39, "Si106": 2.89, "sum over the atoms from the gas": -0.05}, "gap_eV": {"r²SCAN+rVV10": 3.9, "HSE06-D3(BJ)": 4.59}, "dipole_e_Å": 0.17}}, "vibrations": {"method": "r²SCAN+rVV10, harmonic, with imaginary wavenumbers written as negative", "moving_atoms": "H9NSi3", "zero_point_energy_less_the_reactants_eV": 0.05, "wavenumbers_per_cm": [2256, 2215, 2210, 2207, 2200, 2193, 2189, 2187, 2159, 1041, 1012, 982, 972, 964, 955, 944, 937, 927, 893, 885, 834, 825, 721, 700, 670, 661, 468, 274, 240, 215, 178, 150, 126, 113, 85, 71, 55, 43, 35]}, "positions_Å": "Si63 1.46 4.25 12.37; N97 1.51 4.97 13.97; H98 0.99 5.84 14.02; H99 1.14 4.33 14.67; Si106 3.63 5.62 15.24; H107 2.59 6.61 15.63; H108 3.41 4.23 15.68; H109 4.11 5.73 13.84; Si110 6.23 5.12 16.83; N111 4.99 6.17 16.25; Si112 4.95 7.83 16.76; H113 7.45 5.14 15.97; H114 6.65 5.52 18.20; H115 5.73 3.73 16.86; H116 4.09 8.02 17.95; H117 6.33 8.27 17.11; H118 4.43 8.69 15.67"}, "reactions": [{"sort": "exchange of its H with the face's N–H", "equation": "N–H* + SiH₃(NSi₂H₆) → N–SiH₂(NSi₂H₆)* + H₂", "reacting_bonds": {"where_the_path's_search_began": "at an NH₂ bonded to one Si, whose proton is passed on by an NH₂ bonded to one Si", "bonds_to_form": ["H104–H108", "Si106–N97", "H99–N103"], "bonds_to_break": ["N103–H104", "Si106–H108", "N97–H99"]}, "outcome": "Two saddles were found on the path.", "doubts": ["Some of these results are doubtful; see the notes after them."], "values": [{"quantity": "barrier, from the bound molecule to the highest saddle", "eV": {"r²SCAN+rVV10": 0.95, "HSE06-D3(BJ)": 1.01, "optB88-vdW": 1.08, "rev-vdW-DF2": 0.97, "ωB97M-V": 1.23}, "agreement": "The slab's 5 methods with dispersion span 0.28 eV, or 29% of r²SCAN+rVV10's value."}, {"quantity": "energy of the highest saddle, from the reactants apart", "eV": {"r²SCAN+rVV10": 0.26, "HSE06-D3(BJ)": 0.09, "optB88-vdW": 0.27, "rev-vdW-DF2": 0.34, "ωB97M-V": 0.45}, "agreement": "The slab's 5 methods with dispersion agree on the sign, and span 0.36 eV, or 138% of r²SCAN+rVV10's value."}, {"quantity": "reaction energy with all the products on the surface, from the reactants apart", "eV": {"r²SCAN+rVV10": -1.06, "HSE06-D3(BJ)": -1.19, "optB88-vdW": -1.18, "rev-vdW-DF2": -0.99, "ωB97M-V": -1.14}, "agreement": "The slab's 5 methods with dispersion agree on the sign, and span 0.20 eV, or 19% of r²SCAN+rVV10's value."}, {"quantity": "reaction energy with the by-product in the gas, from the reactants apart", "eV": {"r²SCAN+rVV10": -0.98, "HSE06-D3(BJ)": -1.08, "optB88-vdW": -1.07, "rev-vdW-DF2": -0.9, "ωB97M-V": -1.04}, "agreement": "The slab's 5 methods with dispersion agree on the sign, and span 0.18 eV, or 18% of r²SCAN+rVV10's value."}, {"quantity": "desorption energy of the by-product, which includes the surface's relaxation afterwards, with no barrier searched for", "eV": {"r²SCAN+rVV10": 0.08, "HSE06-D3(BJ)": 0.11, "optB88-vdW": 0.11, "rev-vdW-DF2": 0.09, "ωB97M-V": 0.1}, "agreement": "The slab's 5 methods with dispersion agree on the sign, and span 0.03 eV, about a value near zero."}], "notes": ["Where two minima follow each other on the path, the saddle between them wasn't located. They can differ in conformation or in bonding."], "states": [{"state": "the path's start", "is": "a minimum", "energy_eV": -0.69, "lengths_Å": {"H104–H108": 3.05, "Si106–N97": 2.56, "H99–N103": 2.48, "N103–H104": 1.01, "Si106–H108": 1.48, "N97–H99": 1.02}, "bonded_neighbours_Å": {"N97": "H98 1.01, H99 1.02, Si63 1.76", "H99": "N97 1.02", "N103": "H105 1.01, H104 1.01, Si71 1.73", "H104": "N103 1.01", "Si106": "H109 1.48, H108 1.48, H107 1.48, N111 1.79", "H108": "Si106 1.48"}, "bader_charges_e": {"N97": -1.53, "H99": 0.39, "N103": -1.54, "H104": 0.38, "Si106": 2.89, "H108": -0.71, "sum over the atoms from the gas": -0.06}, "gap_eV": {"r²SCAN+rVV10": 3.89, "HSE06-D3(BJ)": 4.59}, "dipole_e_Å": 0.17}, {"state": "saddle 1", "is": "a saddle", "energy_eV": 0.26, "lengths_Å": {"H104–H108": 2.61, "Si106–N97": 1.99, "H99–N103": 1.14, "N103–H104": 1.02, "Si106–H108": 1.5, "N97–H99": 1.62}, "angles_deg": {"N103–H104–H108": 102, "Si106–H108–H104": 128, "H108–Si106–N97": 90, "H99–N97–Si106": 105, "H104–N103–H99": 108, "N97–H99–N103": 164}, "imaginary_wavenumber_per_cm": 123, "bonded_neighbours_Å": {"N97": "H98 1.02, Si63 1.73, Si106 1.99", "H99": "N103 1.14", "N103": "H105 1.01, H104 1.02, H99 1.14, Si71 1.84", "H104": "N103 1.02", "Si106": "H109 1.49, H108 1.50, H107 1.50, N111 1.91, N97 1.99", "H108": "Si106 1.50"}, "bader_charges_e": {"N97": -1.84, "H99": 0.51, "N103": -1.42, "H104": 0.43, "Si106": 2.94, "H108": -0.72}, "gap_eV": {"r²SCAN+rVV10": 3.95, "HSE06-D3(BJ)": 4.71}, "dipole_e_Å": -0.12}, {"state": "intermediate 1", "is": "a minimum", "energy_eV": 0.26, "lengths_Å": {"H104–H108": 2.66, "Si106–N97": 1.97, "H99–N103": 1.11, "N103–H104": 1.02, "Si106–H108": 1.5, "N97–H99": 1.7}}, {"state": "intermediate 2", "is": "a minimum", "energy_eV": 0.23, "lengths_Å": {"H104–H108": 1.39, "Si106–N97": 1.79, "H99–N103": 1.02, "N103–H104": 1.09, "Si106–H108": 1.64, "N97–H99": 3.05}}, {"state": "saddle 2", "is": "a saddle", "energy_eV": 0.25, "lengths_Å": {"H104–H108": 1.1, "Si106–N97": 1.77, "H99–N103": 1.02, "N103–H104": 1.21, "Si106–H108": 1.74, "N97–H99": 3.13}, "angles_deg": {"N103–H104–H108": 174, "Si106–H108–H104": 130, "H108–Si106–N97": 88, "H99–N97–Si106": 99, "H104–N103–H99": 108, "N97–H99–N103": 87}, "imaginary_wavenumber_per_cm": 568, "bonded_neighbours_Å": {"N97": "H98 1.02, Si63 1.72, Si106 1.77", "H99": "N103 1.02", "N103": "H105 1.02, H99 1.02, H104 1.21, Si71 1.80", "H104": "N103 1.21", "Si106": "H109 1.51, H107 1.54, H108 1.74, N111 1.76, N97 1.77", "H108": "Si106 1.74"}, "bader_charges_e": {"N97": -1.96, "H99": 0.42, "N103": -1.43, "H104": 0.42, "Si106": 3.0, "H108": -0.59}, "gap_eV": {"r²SCAN+rVV10": 3.99, "HSE06-D3(BJ)": 4.79}, "dipole_e_Å": -0.25}, {"state": "the path's end", "is": "a minimum", "energy_eV": -1.06, "lengths_Å": {"H104–H108": 0.75, "Si106–N97": 1.7, "H99–N103": 1.01, "N103–H104": 3.97, "Si106–H108": 5.66, "N97–H99": 4.36}, "bonded_neighbours_Å": {"N97": "H98 1.02, Si106 1.70, Si63 1.73", "H99": "N103 1.01", "N103": "H99 1.01, H105 1.01, Si71 1.73", "H104": "H108 0.75", "Si106": "H109 1.48, H107 1.49, N97 1.70, N111 1.75", "H108": "H104 0.75"}, "bader_charges_e": {"N97": -2.0, "H99": 0.38, "N103": -1.54, "H104": 0.02, "Si106": 3.03, "H108": -0.02}, "gap_eV": {"r²SCAN+rVV10": 3.97, "HSE06-D3(BJ)": 4.62}, "dipole_e_Å": 0.18}, {"state": "the surface after the step", "is": "a minimum", "lengths_Å": {"Si106–N97": 1.7, "H99–N103": 1.01, "N97–H99": 4.35}, "bonded_neighbours_Å": {"N97": "H98 1.02, Si106 1.70, Si63 1.73", "H99": "N103 1.01", "N103": "H99 1.01, H105 1.01, Si71 1.73", "Si106": "H109 1.48, H107 1.49, N97 1.70, N111 1.75"}, "bader_charges_e": {"N97": -2.0, "H99": 0.38, "N103": -1.54, "Si106": 3.03}, "gap_eV": {"r²SCAN+rVV10": 3.89, "HSE06-D3(BJ)": 4.55}, "band_edges_from_the_vacuum_eV": {"r²SCAN+rVV10": {"highest_filled": -4.98, "lowest_empty": -1.09}, "HSE06-D3(BJ)": {"highest_filled": -5.6, "lowest_empty": -1.05}}, "dipole_e_Å": 0.18}, {"state": "the leaving gas", "is": "a molecule of H₂", "lengths_Å": {"H104–H108": 0.74}, "bonded_neighbours_Å": {"H104": "H108 0.74", "H108": "H104 0.74"}, "bader_charges_e": {"H104": 0.0, "H108": 0.0}, "homo_lumo_gap_eV": {"r²SCAN+rVV10": 10.91, "HSE06-D3(BJ)": 11.49}}], "positions_Å": {"saddle 1": "Si63 1.44 4.25 12.40; Si71 1.32 1.40 13.12; N97 1.34 4.67 14.08; H98 0.61 5.35 14.26; H99 1.05 3.18 14.66; N103 0.99 2.06 14.80; H104 1.73 1.78 15.43; H105 0.10 1.79 15.20; Si106 2.95 5.27 15.07; H107 2.16 6.51 15.39; H108 2.89 4.06 15.94; H109 3.77 5.09 13.83; Si110 5.69 5.09 16.65; N111 4.41 6.03 16.03; Si112 4.25 7.69 16.41; H113 5.30 3.65 16.70; H114 6.94 5.13 15.81; H115 6.13 5.50 18.01; H116 5.53 8.23 16.95; H117 3.92 8.51 15.20; H118 3.18 7.99 17.40", "the surface after the step": "Si63 1.46 4.26 12.40; Si71 1.27 1.39 13.22; N97 1.52 5.09 13.92; H98 1.43 6.09 13.75; H99 -0.09 1.21 15.09; N103 0.75 1.72 14.84; H105 1.47 1.47 15.52; Si106 1.67 4.79 15.60; H107 2.25 6.05 16.15; H109 2.55 3.65 15.91; Si110 -0.21 3.19 17.46; N111 0.16 4.56 16.46; Si112 -0.95 5.89 16.53; H113 -1.26 2.32 16.88; H114 1.01 2.39 17.73; H115 -0.75 3.70 18.75; H116 -2.35 5.39 16.47; H117 -0.80 6.69 17.76; H118 -0.72 6.78 15.36"}, "notes_on_the_results": {"doubts": ["Its top has no imaginary vibration among the atoms that were moved, so it's very flat, or needs more of the face to move.", "Another proposed path, which might be lower, came to nothing in DFT. The path has a hump, at which no saddle was found."]}}, {"sort": "exchange of its NSi₂H₆ with the face's N–H", "equation": "N–H* + SiH₃(NSi₂H₆) → N–SiH₃* + disilazane", "reacting_bonds": {"where_the_path's_search_began": "at an NH bonded to two Si, with that group's own hydrogen", "bonds_to_form": ["H90–N111", "Si106–N72"], "bonds_to_break": ["N72–H90"], "bonds_free_to_break_or_stay": ["Si106–N111"]}, "outcome": "One saddle was found on the path.", "values": [{"quantity": "barrier, from the bound molecule to the highest saddle", "eV": {"r²SCAN+rVV10": 1.01, "HSE06-D3(BJ)": 0.98, "optB88-vdW": 1.02, "rev-vdW-DF2": 0.99, "ωB97M-V": 1.12}, "agreement": "The slab's 5 methods with dispersion span 0.14 eV, or 14% of r²SCAN+rVV10's value."}, {"quantity": "energy of the highest saddle, from the reactants apart", "eV": {"r²SCAN+rVV10": 0.32, "HSE06-D3(BJ)": 0.07, "optB88-vdW": 0.21, "rev-vdW-DF2": 0.35, "ωB97M-V": 0.34}, "agreement": "The slab's 5 methods with dispersion agree on the sign, and span 0.28 eV, or 87% of r²SCAN+rVV10's value."}, {"quantity": "reaction energy with all the products on the surface, from the reactants apart", "eV": {"r²SCAN+rVV10": -0.71, "HSE06-D3(BJ)": -0.97, "optB88-vdW": -0.88, "rev-vdW-DF2": -0.69, "ωB97M-V": -0.82}, "agreement": "The slab's 5 methods with dispersion agree on the sign, and span 0.28 eV, or 39% of r²SCAN+rVV10's value."}, {"quantity": "reaction energy with the by-product in the gas, from the reactants apart", "eV": {"r²SCAN+rVV10": -0.24, "HSE06-D3(BJ)": -0.35, "optB88-vdW": -0.28, "rev-vdW-DF2": -0.25, "ωB97M-V": -0.28}, "agreement": "The slab's 5 methods with dispersion agree on the sign, and span 0.11 eV, or 46% of r²SCAN+rVV10's value."}, {"quantity": "desorption energy of the by-product, which includes the surface's relaxation afterwards, with no barrier searched for", "eV": {"r²SCAN+rVV10": 0.47, "HSE06-D3(BJ)": 0.62, "optB88-vdW": 0.6, "rev-vdW-DF2": 0.44, "ωB97M-V": 0.54}, "agreement": "The slab's 5 methods with dispersion agree on the sign, and span 0.18 eV, or 38% of r²SCAN+rVV10's value."}], "states": [{"state": "the saddle", "is": "a saddle", "energy_eV": 0.32, "lengths_Å": {"H90–N111": 1.62, "Si106–N72": 1.8, "N72–H90": 1.09, "Si106–N111": 2.53}, "angles_deg": {"N72–H90–N111": 142, "Si106–N111–H90": 56, "H90–N72–Si106": 91, "N111–Si106–N72": 70}, "imaginary_wavenumber_per_cm": 157, "bonded_neighbours_Å": {"N72": "H90 1.09, Si106 1.80, Si69 1.83, Si59 1.84", "H90": "N72 1.09", "Si106": "H108 1.48, H109 1.48, H107 1.50, N72 1.80", "N111": "Si110 1.69, Si112 1.69"}, "bader_charges_e": {"N72": -2.17, "H90": 0.5, "Si106": 2.88, "N111": -2.25}, "gap_eV": {"r²SCAN+rVV10": 4.02, "HSE06-D3(BJ)": 4.82}, "dipole_e_Å": -0.38}, {"state": "the path's end", "is": "a minimum", "energy_eV": -0.71, "lengths_Å": {"H90–N111": 1.01, "Si106–N72": 1.7, "N72–H90": 4.59, "Si106–N111": 4.44}, "bonded_neighbours_Å": {"N72": "Si106 1.70, Si69 1.75, Si59 1.77", "H90": "N111 1.01", "Si106": "H108 1.49, H107 1.49, H109 1.50, N72 1.70", "N111": "H90 1.01, Si110 1.72, Si112 1.73"}, "bader_charges_e": {"N72": -2.4, "H90": 0.4, "Si106": 2.92, "N111": -2.0}, "gap_eV": {"r²SCAN+rVV10": 3.85, "HSE06-D3(BJ)": 4.59}, "dipole_e_Å": 0.22}, {"state": "the surface after the step", "is": "a minimum", "lengths_Å": {"Si106–N72": 1.7}, "bonded_neighbours_Å": {"N72": "Si106 1.70, Si69 1.75, Si59 1.76", "Si106": "H108 1.49, H109 1.49, H107 1.49, N72 1.70"}, "bader_charges_e": {"N72": -2.4, "Si106": 2.92}, "gap_eV": {"r²SCAN+rVV10": 3.84, "HSE06-D3(BJ)": 4.54}, "band_edges_from_the_vacuum_eV": {"r²SCAN+rVV10": {"highest_filled": -4.82, "lowest_empty": -0.98}, "HSE06-D3(BJ)": {"highest_filled": -5.43, "lowest_empty": -0.89}}, "dipole_e_Å": 0.3}]}], "rates": {"about": "Rates are by transition-state theory, from each named method's energies on r²SCAN+rVV10's structures, with a value for each temperature. The spread is the range of the methods' logarithms. rev-vdW-DF2 and optB88-vdW are close kin, so their agreement shows little. Gases are ideal, with their translation, rigid rotation, symmetry number and spin. Calculated vibrations are r²SCAN+rVV10's harmonic ones, of the whole molecule and of the surface's light atoms that it engages. A small imaginary one counts as real, and any under 50 cm⁻¹ is raised to that. Estimated vibrations come from a rule of ours, which turns a gas's rigid motions into soft vibrations and is fitted to calculated ones, so their prefactors are only typical ones. On 919 calculated states, most of them outside that fit, it misses the free energy's thermal part by 12% on average (about 13-fold in a rate at 280 °C), and by far more with bulky ligands, so it's shifted to match a like calculated state where there is one. Every site is taken to cover 0.2 nm², to match the calculated one, to ignore its neighbours and to trap each molecule that strikes it while it's empty. Desorption follows from that by detailed balance. “At once” marks a constant over kT/h, about 10¹³ s⁻¹, where this theory fails and no spread is given. A reaction's rate is how fast an unreacted site is converted for good, if that were its only reaction. A product can fall back until its by-product leaves, or until a further step uses it up, which is assumed to take a second. Only the time that a site spends unreacted is counted, so a rate can exceed that step's. The rate includes the wait for a molecule, so it can't exceed the collisions, and methods that all reach that limit may still differ on the barrier. Tunnelling, other conformers and a weakly bound molecule's free gliding are left out, so the spread isn't the whole error. These are single steps on an ideal face, and not rates of growth.", "celsius": [150, 250, 350, 450], "gas_pressure_Pa": 10, "log10_collisions_with_a_site_per_second": [4.4, 4.3, 4.3, 4.3], "the_whole_molecule": {"vibrations": "calculated", "entropy_of_adsorption_J_per_mol_K_at_250_C_and_1_bar": -179, "desorption": {"log10_prefactor_per_second_at_250_C": 17.5, "arrhenius_activation_energy_eV_at_250_C": {"r²SCAN+rVV10": 0.58, "rev-vdW-DF2": 0.52, "optB88-vdW": 0.7, "HSE06-D3(BJ)": 0.8, "ωB97M-V": 0.67}, "log10_rate_constant_per_second": {"r²SCAN+rVV10": [10.5, 11.9, 12.8, "at once"], "rev-vdW-DF2": [11.2, 12.4, "at once", "at once"], "optB88-vdW": [9.1, 10.7, 11.8, 12.6], "HSE06-D3(BJ)": [7.9, 9.8, 11.0, 11.9], "ωB97M-V": [9.4, 11.0, 12.0, 12.7], "spread": [3.3, 2.6, null, null]}}, "log10_share_of_sites_taken_if_it_did_not_react": {"r²SCAN+rVV10": [-6.1, -7.5, -8.5, -9.1], "rev-vdW-DF2": [-6.8, -8.1, -8.9, -9.5], "optB88-vdW": [-4.7, -6.4, -7.5, -8.3], "HSE06-D3(BJ)": [-3.5, -5.4, -6.7, -7.6], "ωB97M-V": [-5.0, -6.6, -7.7, -8.5], "spread": [3.3, 2.7, 2.2, 1.9]}}, "reactions": [{"equation": "N–H* + SiH₃(NSi₂H₆) → N–SiH₂(NSi₂H₆)* + H₂", "vibrations": "calculated and estimated", "over_its_transition_state_from_the_bound_molecule": {"log10_prefactor_per_second_at_250_C": 12.1, "arrhenius_activation_energy_eV_at_250_C": {"r²SCAN+rVV10": 0.88, "rev-vdW-DF2": 0.9, "optB88-vdW": 1.01, "HSE06-D3(BJ)": 0.93, "ωB97M-V": 1.16}, "log10_rate_constant_per_second": {"r²SCAN+rVV10": [1.6, 3.6, 4.9, 5.9], "rev-vdW-DF2": [1.4, 3.4, 4.8, 5.8], "optB88-vdW": [0.0, 2.3, 3.9, 5.0], "HSE06-D3(BJ)": [1.0, 3.1, 4.5, 5.6], "ωB97M-V": [-1.7, 0.9, 2.7, 4.0], "spread": [3.3, 2.7, 2.2, 1.9]}}, "log10_reverse_rate_constant_per_second": {"r²SCAN+rVV10": [-5.3, -2.2, -0.2, 1.3], "rev-vdW-DF2": [-5.4, -2.3, -0.3, 1.2], "optB88-vdW": [-6.9, -3.5, -1.3, 0.3], "HSE06-D3(BJ)": [-4.8, -1.9, 0.1, 1.5], "ωB97M-V": [-8.5, -4.8, -2.3, -0.6], "spread": [3.7, 2.9, 2.4, 2.1]}, "desorption_of_its_by_product": {"log10_prefactor_per_second_at_250_C": 12.6, "arrhenius_activation_energy_eV_at_250_C": {"optB88-vdW": 0.02, "HSE06-D3(BJ)": 0.02, "ωB97M-V": 0.01}, "log10_rate_constant_per_second": {"r²SCAN+rVV10": [12.7, 12.7, 12.7, 12.6], "rev-vdW-DF2": [12.7, 12.7, 12.6, 12.6], "optB88-vdW": [12.3, 12.4, 12.4, 12.4], "HSE06-D3(BJ)": [12.4, 12.5, 12.5, 12.5], "ωB97M-V": [12.5, 12.5, 12.5, 12.5], "spread": [0.4, 0.3, 0.3, 0.2]}}, "log10_chance_that_a_colliding_molecule_reacts_before_it_leaves": {"r²SCAN+rVV10": [-9.0, -8.3, -7.8, -7.5], "rev-vdW-DF2": [-9.9, -9.0, -8.4, -8.0], "optB88-vdW": [-9.1, -8.4, -7.9, -7.5], "HSE06-D3(BJ)": [-7.0, -6.7, -6.5, -6.3], "ωB97M-V": [-11.2, -10.1, -9.3, -8.8], "spread": [4.2, 3.4, 2.8, 2.5]}, "log10_rate_per_site_per_second_if_it_were_the_only_reaction": {"r²SCAN+rVV10": [-4.6, -4.0, -3.5, -3.2], "rev-vdW-DF2": [-5.5, -4.7, -4.1, -3.7], "optB88-vdW": [-4.7, -4.1, -3.6, -3.3], "HSE06-D3(BJ)": [-2.6, -2.3, -2.2, -2.0], "ωB97M-V": [-6.8, -5.7, -5.0, -4.5], "spread": [4.2, 3.4, 2.8, 2.5]}}, {"equation": "N–H* + SiH₃(NSi₂H₆) → N–SiH₃* + disilazane", "vibrations": "calculated and estimated", "over_its_transition_state_from_the_bound_molecule": {"log10_prefactor_per_second_at_250_C": 12.1, "log10_rate_constant_per_second": {"r²SCAN+rVV10": [0.9, 3.0, 4.5, 5.5], "rev-vdW-DF2": [1.1, 3.2, 4.6, 5.7], "optB88-vdW": [0.8, 2.9, 4.4, 5.4], "HSE06-D3(BJ)": [1.2, 3.3, 4.7, 5.7], "ωB97M-V": [-0.4, 2.0, 3.6, 4.7], "spread": [1.6, 1.3, 1.1, 1.0]}}, "log10_rate_per_site_per_second_if_it_were_the_only_reaction": {"r²SCAN+rVV10": [-5.3, -4.5, -4.0, -3.6], "rev-vdW-DF2": [-5.7, -4.9, -4.3, -3.8], "optB88-vdW": [-4.0, -3.5, -3.1, -2.8], "HSE06-D3(BJ)": [-2.3, -2.1, -2.0, -1.9], "ωB97M-V": [-5.5, -4.7, -4.1, -3.7], "spread": [3.4, 2.8, 2.3, 1.9]}}]}, "run_times": ["placing of the adsorbate's starts, by geometry alone: 4 s on 4 vCPUs (AMD EPYC).", "relaxations with a learned potential, and not DFT, 2 runs (118 atoms): 2 to 48 s each on one shared H100.", "anneals by molecular dynamics, and relaxations with a learned potential, and not DFT, 3 runs (108 to 118 atoms): 30 to 68 s each on one shared H100.", "search for poses with the learned potential PET-MAD-S 1.6.0 and D3 (118 atoms): 2,309 s on 16 vCPUs (AMD EPYC).", "r²SCAN+rVV10 relaxation, with the learned potential PET-MAD choosing the steps, 14 runs (105 to 118 atoms): 33 to 291 s each on 16 vCPUs (AMD EPYC, Intel Xeon).", "r²SCAN+rVV10 single point, with a search for lower electronic states, 18 runs (105 to 118 atoms): 37 to 128 s each on 16 vCPUs (AMD EPYC, Intel Xeon).", "r²SCAN+rVV10 relaxation of a molecule in the DFT code, with the learned potential PET-MAD choosing the steps, 3 runs (2 to 13 atoms): 16 to 54 s each on 8 vCPUs (AMD EPYC, Intel Xeon).", "r²SCAN+rVV10 single point of a molecule in the DFT code, with a search for lower electronic states, 3 runs (2 to 13 atoms): 21 to 48 s each on 8 vCPUs (AMD EPYC, Intel Xeon).", "search for the step's paths with the learned potential PET-MAD and D3(BJ), 2 runs (118 atoms): 3,969 to 5,135 s each on 16 vCPUs (AMD EPYC, Intel Xeon).", "first guesses at the step's saddles with the learned potential PET-MAD and D3(BJ), 2 runs (118 atoms): 406 to 543 s each on 16 vCPUs (AMD EPYC).", "searches for saddles and their ends with a learned potential, and not DFT, 6 runs (118 atoms): 30 to 449 s each on one shared H100.", "turning groups about their bonds, with no energies, 2 runs: 4 to 5 s each on 4 vCPUs (AMD EPYC).", "checks of the proposed structures with the learned potential PET-MAD and D3(BJ), 2 runs (118 atoms): 517 to 526 s each on 8 vCPUs (AMD EPYC).", "r²SCAN+rVV10 search for saddles and their ends in the DFT code, with the learned potential PET-MAD choosing the steps, 2 runs (118 atoms): 684 to 2,170 s each on 32 vCPUs (AMD EPYC, Intel Xeon).", "rev-vdW-DF2 single point of a molecule in the DFT code, with a search for lower electronic states, 3 runs (2 to 13 atoms): 16 to 73 s each on 8 vCPUs (AMD EPYC, Intel Xeon).", "optB88-vdW single point of a molecule in the DFT code, with a search for lower electronic states, 3 runs (2 to 13 atoms): 16 to 73 s each on 8 vCPUs (AMD EPYC, Intel Xeon).", "HSE06-D3(BJ) single point of a molecule in the DFT code, with a search for lower electronic states, 3 runs (2 to 13 atoms): 16 to 25 s each on 8 vCPUs (AMD EPYC).", "ωB97M-V single point of a molecule in the DFT code, with a search for lower electronic states, 3 runs (2 to 13 atoms): 37 to 59 s each on 8 vCPUs (AMD EPYC).", "rev-vdW-DF2 single point, with a search for lower electronic states, 2 runs (105 to 118 atoms): 24 to 25 s each on 16 vCPUs (AMD EPYC).", "optB88-vdW single point, with a search for lower electronic states, 2 runs (105 to 118 atoms): 27 to 34 s each on 16 vCPUs (AMD EPYC).", "HSE06-D3(BJ) single point, with a search for lower electronic states (105 atoms): 12 s on one H200.", "ωB97M-V single point, with a search for lower electronic states (105 atoms): 26 s on one H200.", "rev-vdW-DF2 single points on 4 structures in the DFT code, with a search for lower electronic states (118 atoms): 136 s on 16 vCPUs (AMD EPYC).", "optB88-vdW single points on 4 structures in the DFT code, with a search for lower electronic states (118 atoms): 111 s on 16 vCPUs (AMD EPYC).", "HSE06-D3(BJ) single points on 4 structures in the DFT code, with a search for lower electronic states (118 atoms): 1,431 s on 16 vCPUs (Intel Xeon).", "ωB97M-V single points on 4 structures in the DFT code, with a search for lower electronic states (118 atoms): 2,368 s on 16 vCPUs (AMD EPYC).", "rev-vdW-DF2 single points on 5 structures in the DFT code, with a search for lower electronic states (118 atoms): 142 s on 16 vCPUs (AMD EPYC).", "optB88-vdW single points on 5 structures in the DFT code, with a search for lower electronic states (118 atoms): 123 s on 16 vCPUs (AMD EPYC).", "HSE06-D3(BJ) single points on 5 structures in the DFT code, with a search for lower electronic states (118 atoms): 1,435 s on 16 vCPUs (Intel Xeon).", "ωB97M-V single points on 5 structures in the DFT code, with a search for lower electronic states (118 atoms): 2,386 s on 16 vCPUs (AMD EPYC).", "r²SCAN+rVV10 force constants by finite differences in the DFT code, 11 runs (105 to 118 atoms): 79 to 1,023 s each on 16 vCPUs (AMD EPYC, Intel Xeon).", "r²SCAN+rVV10 force constants by finite differences in the DFT code, 2 runs (2 to 13 atoms): 29 to 1,995 s each on 8 vCPUs (AMD EPYC, Intel Xeon).", "HSE06-D3(BJ) single point, with a search for lower electronic states (118 atoms): 238 s on 16 vCPUs (AMD EPYC).", "ωB97M-V single point, with a search for lower electronic states (118 atoms): 896 s on 16 vCPUs (Intel Xeon)."]}